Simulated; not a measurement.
{"material": "amorphous SiO₂/largely crystalline HfO₂ with an oxide layer of 75% Ti and 25% Tb", "family": "dipole layers between amorphous silica and largely crystalline hafnia", "design": {"dopant": "Tb", "codopant": "Ti", "share": 75}, "added_cations_1e14_per_cm2": {"Tb": 1.81, "Ti": 5.44}, "method": "Learned potentials made this structure. NEP89 quenched the two films, and PET-MAD relaxed them, and then, with every mass set to 25 u, melted the middle of the stack at 5000 K, held it at 3200 K for 4.5 ps, cooled it to 1400 K in 9 ps and then to 100 K, and relaxed it. r²SCAN in our DFT code at 500 eV (PAW, Γ point, dipole correction) then relaxed it for up to 12 steps, towards 0.12 eV/Å. Atoms tagged 0 stayed where the potentials put them, and those tagged 2 moved as one body. The undoped stacks' and crystalline oxides' values were calculated beforehand in our DFT code, with the same PAW files. A threshold shift is the vacuum step of a blank, which is the same stack with a layer of HfO₂, less this stack's. The learned potential is poor for open 4f shells, so it melted Y in place of Tb, and only the DFT relaxation tells the two apart. There Tb is trivalent, with its 4f electrons held in the core, so their levels are left out of the gap.", "check_against_measurements": "This method missed its check: for six elements, differences between mean shifts were 0.32 V off, where 0.25 was allowed and predicting no change gives 0.44. That supports a large change's direction, and not its size. The other quantities are unchecked. No measured shift was compared for Tb. Measured with Ti alone, in other stacks: about +0.25 V for 1 nm of its oxide (Maeng et al., Applied Physics Letters 96, 082905, 2010).", "limits": "There is no silicon channel, gate metal or fixed charge, and the layer was put at the interface by hand. The potentials have no explicit long-range electrostatics. PET-MAD's energies favour large dipoles more than r²SCAN's do, so it probably exaggerates differences between layers. The slab's free faces can set its gap. The melt's height is fixed by an assumed volume for each oxide, which the added thickness mostly repeats.", "note": "This is one small glass. Its step scatters from glass to glass by 0.6 to 1.2 V, depending on the layer, so only the mean of many is a prediction. A state's shares are as our DFT code divides it among the atoms, and another division would give other shares.", "caution": "Some of these results are doubtful; see the notes after them.", "zero_of_the_shifts": "The blank only adds HfO₂ to HfO₂, which should shift nothing, yet its vacuum step lies 0.26 ± 0.05 V from that of the stack with no layer, for an unknown cause. So the zero of these shifts is unsure by about that much, and those from the blank were mostly more negative than the measured ones. This layer's mean shift is negative from the blank and positive from the stack with no layer, so the calculation doesn't show which way it moves a threshold.", "threshold_shift_of_all_cells_V": {"mean": -0.127, "standard_error": 0.06, "cells": 128, "mean_from_the_stack_with_no_layer": 0.138}, "r2SCAN": {"vacuum_step_hafnia_less_silica_eV": -1.863, "slab_gap_eV": 3.061, "highest_filled_state_shares": {"Si": 0.0, "O": 0.95, "Hf": 0.02, "Ti": 0.02, "Tb": 0.0}, "lowest_empty_state_shares": {"Si": 0.0, "O": 0.21, "Hf": 0.04, "Ti": 0.75, "Tb": 0.0}, "threshold_shift_V": 0.383, "largest_force_left_eV_per_angstrom": 0.09, "dopants": {"Tb": {"effective_coordination_number": 5.64, "oxygen_bond_angstrom": 2.287, "share_of_its_oxygens_on_Si": 0.3, "share_of_its_oxygens_on_Hf": 0.5}, "Ti": {"effective_coordination_number": 4.33, "oxygen_bond_angstrom": 1.869, "share_of_its_oxygens_on_Si": 0.37, "share_of_its_oxygens_on_Hf": 0.67}}, "Si_O_Si_bridges": 41, "oxygens_on_one_Si": 14, "O_O_bonds": 0}, "structure_from_the_learned_potentials": {"cell_angstrom": [10.5, 10.5, 29.0], "elements": "Si O Si O O O O O O Si O O Si O O O Si O O O Si O O O Si O O O O O Si O Si Si Si Si Si Si O O O O O Si Si O O O Si O O Si O Si Si O O Si O Si O O O O Si O O O O O Si O O Hf O O O O O O O O Hf Hf O Hf O O Hf O O O O O O O O O Hf Hf Hf Hf Hf Hf Hf O Hf O O O O O Hf Hf Hf Hf O O O Hf O O O Hf O O O Hf O O O O O Hf Hf O O O O Hf O Hf O O Ti O Ti O O O O O O Ti O O O Tb Ti Ti O Ti O O O O Tb", "tags": "00101001100001000111111100000101000011100011011011010110011001000110111021122122111211212121211222121211122111121121221122221122221212211212122111111111111111111111111", "positions_angstrom": [[4.132, 8.754, 5.996], [2.688, 8.373, 5.294], [9.064, 9.55, 12.13], [7.721, 10.191, 6.357], [7.601, 8.92, 11.876], [3.812, 10.216, 6.604], [1.936, 1.716, 6.114], [4.381, 2.655, 10.322], [2.304, 8.851, 11.637], [5.612, 3.394, 6.708], [0.353, 2.418, 8.204], [10.269, 0.332, 6.71], [8.254, 7.881, 8.531], [9.289, 2.844, 10.374], [8.756, 3.938, 7.966], [3.432, 5.638, 8.414], [9.342, 2.672, 8.797], [2.102, 1.539, 10.952], [5.227, 9.86, 17.787], [6.839, 2.08, 10.587], [3.732, 8.965, 10.873], [6.454, 4.655, 10.394], [8.388, 2.844, 12.734], [1.417, 6.785, 10.246], [0.407, 1.832, 6.666], [3.043, 1.366, 8.383], [9.001, 9.326, 8.514], [4.945, 4.82, 6.284], [0.233, 7.231, 5.615], [10.213, 8.698, 11.368], [9.237, 6.753, 6.054], [3.691, 7.858, 9.689], [8.638, 3.799, 6.339], [2.546, 6.866, 9.039], [3.883, 5.871, 6.859], [1.753, 7.31, 6.141], [1.072, 7.777, 11.56], [7.388, 1.641, 15.306], [4.04, 10.445, 10.301], [9.83, 2.774, 5.838], [2.514, 5.866, 5.964], [5.71, 3.415, 8.312], [0.749, 3.375, 12.164], [1.785, 2.162, 12.427], [7.04, 8.724, 6.138], [5.648, 3.532, 17.778], [3.115, 2.682, 13.201], [8.46, 1.379, 8.319], [5.851, 3.22, 9.917], [8.935, 0.55, 11.552], [4.424, 7.41, 6.884], [7.4, 5.891, 10.894], [5.634, 8.903, 5.334], [5.558, 3.739, 16.096], [8.264, 2.0, 11.357], [9.16, 6.843, 7.677], [8.917, 5.226, 5.626], [3.392, 1.398, 9.98], [7.772, 7.08, 9.836], [3.354, 1.25, 6.815], [6.888, 8.104, 7.659], [8.822, 5.407, 11.481], [7.098, 3.296, 6.042], [4.581, 2.198, 6.303], [8.854, 0.055, 7.469], [6.526, 1.256, 16.67], [4.916, 8.68, 11.936], [1.863, 7.658, 7.761], [4.221, 3.039, 15.621], [6.492, 6.572, 12.053], [6.315, 8.12, 12.449], [8.114, 7.74, 5.391], [9.2, 1.625, 23.652], [6.825, 8.592, 18.453], [8.083, 5.082, 20.07], [6.391, 1.622, 23.702], [9.201, 5.127, 23.65], [0.639, 6.965, 18.278], [1.461, 3.374, 21.89], [3.956, 8.623, 23.653], [5.364, 8.625, 19.947], [0.062, 10.475, 17.715], [1.332, 8.86, 18.038], [10.495, 10.372, 23.279], [2.6, 0.047, 18.101], [4.141, 3.365, 19.566], [3.951, 1.63, 23.648], [5.364, 5.064, 19.835], [7.828, 1.624, 22.179], [8.117, 1.815, 20.035], [3.992, 6.873, 21.693], [0.983, 8.535, 15.977], [9.207, 8.625, 23.652], [8.177, 6.821, 18.155], [3.15, 6.381, 17.79], [3.948, 5.127, 23.654], [6.39, 5.123, 23.703], [3.986, 3.38, 21.693], [6.839, 5.236, 18.487], [5.245, 6.874, 23.279], [0.735, 6.684, 14.933], [2.58, 5.125, 22.177], [9.509, 3.374, 19.596], [9.582, 6.945, 19.605], [4.189, 6.867, 19.572], [6.711, 3.374, 21.889], [10.498, 6.874, 23.274], [0.098, 5.086, 19.765], [8.13, 8.583, 20.056], [7.753, 0.038, 18.471], [2.911, 1.633, 20.015], [9.237, 3.373, 21.695], [5.481, 9.938, 15.717], [1.491, 5.073, 18.239], [7.828, 5.124, 22.178], [4.123, 10.272, 19.477], [9.24, 10.372, 21.695], [1.142, 5.124, 23.7], [8.131, 3.483, 17.993], [9.448, 10.486, 19.568], [1.141, 1.623, 23.706], [6.397, 8.625, 23.704], [6.714, 10.373, 21.887], [5.241, 3.374, 23.277], [6.425, 8.262, 14.071], [2.734, 3.299, 18.136], [6.716, 6.875, 21.892], [5.248, 10.372, 23.277], [1.464, 10.374, 21.89], [3.991, 10.371, 21.696], [2.734, 6.257, 15.042], [9.241, 6.875, 21.692], [9.127, 7.078, 15.157], [2.584, 8.625, 22.179], [2.577, 1.624, 22.18], [0.684, 5.223, 16.376], [2.84, 5.124, 20.025], [1.467, 6.876, 21.885], [9.007, 1.66, 15.509], [10.491, 3.373, 23.279], [0.22, 1.612, 19.71], [7.833, 8.624, 22.18], [1.148, 8.622, 23.702], [2.824, 8.542, 19.753], [9.679, 4.18, 12.539], [3.892, 0.38, 14.999], [4.081, 6.569, 16.127], [0.252, 3.271, 17.934], [6.783, 0.504, 14.368], [9.968, 4.798, 14.177], [4.426, 8.252, 15.826], [5.413, 1.598, 19.475], [9.312, 9.541, 13.786], [6.92, 1.735, 18.461], [1.598, 1.726, 16.225], [0.085, 8.83, 19.694], [5.658, 6.904, 18.111], [0.254, 0.17, 15.315], [8.114, 8.429, 14.861], [1.596, 1.711, 18.255], [0.884, 6.982, 12.943], [2.994, 1.895, 14.873], [5.566, 5.345, 15.985], [1.272, 1.126, 13.616], [7.377, 8.977, 16.41], [6.958, 3.263, 15.312], [9.565, 3.777, 16.082]]}, "structure_after_r2SCAN": {"cell_angstrom": [10.5, 10.5, 29.0], "elements": "Si O Si O O O O O O Si O O Si O O O Si O O O Si O O O Si O O O O O Si O Si Si Si Si Si Si O O O O O Si Si O O O Si O O Si O Si Si O O Si O Si O O O O Si O O O O O Si O O Hf O O O O O O O O Hf Hf O Hf O O Hf O O O O O O O O O Hf Hf Hf Hf Hf Hf Hf O Hf O O O O O Hf Hf Hf Hf O O O Hf O O O Hf O O O Hf O O O O O Hf Hf O O O O Hf O Hf O O Ti O Ti O O O O O O Ti O O O Tb Ti Ti O Ti O O O O Tb", "tags": "00101001100001000111111100000101000011100011011011010110011001000110111021122122111211212121211222121211122111121121221122221122221212211212122111111111111111111111111", "positions_angstrom": [[4.132, 8.754, 5.996], [2.688, 8.373, 5.294], [9.054, 9.555, 12.031], [7.721, 10.191, 6.357], [7.595, 8.906, 11.821], [3.812, 10.216, 6.604], [1.936, 1.716, 6.114], [4.38, 2.666, 10.324], [2.28, 8.885, 11.595], [5.612, 3.394, 6.708], [0.353, 2.418, 8.204], [10.269, 0.332, 6.71], [8.254, 7.881, 8.531], [9.272, 2.872, 10.368], [8.756, 3.938, 7.966], [3.432, 5.638, 8.414], [9.342, 2.672, 8.797], [2.089, 1.584, 10.9], [5.281, 10.069, 17.613], [6.83, 2.084, 10.578], [3.718, 8.987, 10.849], [6.447, 4.653, 10.386], [8.418, 2.811, 12.722], [1.413, 6.778, 10.231], [0.407, 1.832, 6.666], [3.043, 1.366, 8.383], [9.001, 9.326, 8.514], [4.945, 4.82, 6.284], [0.233, 7.231, 5.615], [10.192, 8.69, 11.275], [9.237, 6.753, 6.054], [3.688, 7.868, 9.68], [8.638, 3.799, 6.339], [2.546, 6.866, 9.039], [3.883, 5.871, 6.859], [1.753, 7.31, 6.141], [1.062, 7.799, 11.5], [7.399, 1.785, 15.044], [4.035, 10.467, 10.295], [9.83, 2.774, 5.838], [2.514, 5.866, 5.964], [5.71, 3.415, 8.312], [0.773, 3.509, 12.044], [1.786, 2.288, 12.329], [7.04, 8.724, 6.138], [5.778, 3.637, 17.592], [3.124, 2.822, 13.091], [8.46, 1.379, 8.319], [5.846, 3.223, 9.909], [8.929, 0.544, 11.439], [4.424, 7.41, 6.884], [7.365, 5.9, 10.878], [5.634, 8.903, 5.334], [5.615, 3.893, 15.918], [8.258, 2.001, 11.33], [9.16, 6.843, 7.677], [8.917, 5.226, 5.626], [3.396, 1.418, 9.963], [7.755, 7.077, 9.824], [3.354, 1.25, 6.815], [6.888, 8.104, 7.659], [8.777, 5.449, 11.506], [7.098, 3.296, 6.042], [4.581, 2.198, 6.303], [8.854, 0.055, 7.469], [6.585, 1.406, 16.458], [4.897, 8.716, 11.922], [1.863, 7.658, 7.761], [4.186, 3.352, 15.5], [6.426, 6.581, 12.01], [6.296, 8.131, 12.404], [8.114, 7.74, 5.391], [9.292, 1.848, 23.457], [6.908, 8.823, 18.276], [8.148, 5.276, 19.827], [6.483, 1.845, 23.507], [9.293, 5.35, 23.455], [0.671, 7.155, 18.06], [1.553, 3.596, 21.696], [4.048, 8.846, 23.458], [5.455, 8.855, 19.78], [0.095, 10.568, 17.532], [1.426, 9.034, 17.893], [10.587, 10.595, 23.084], [2.647, 0.284, 17.924], [4.293, 3.568, 19.372], [4.043, 1.853, 23.453], [5.473, 5.28, 19.551], [7.92, 1.847, 21.984], [8.2, 2.028, 19.838], [4.084, 7.096, 21.498], [1.122, 8.672, 15.822], [9.299, 8.848, 23.458], [8.242, 7.064, 17.971], [3.223, 6.648, 17.627], [4.04, 5.35, 23.459], [6.482, 5.346, 23.509], [4.078, 3.603, 21.498], [6.923, 5.465, 18.167], [5.337, 7.097, 23.084], [0.847, 6.823, 14.876], [2.672, 5.348, 21.982], [9.557, 3.621, 19.431], [9.651, 7.154, 19.414], [4.301, 7.092, 19.377], [6.803, 3.597, 21.695], [10.59, 7.097, 23.08], [0.177, 5.338, 19.649], [8.227, 8.82, 19.866], [7.842, 0.247, 18.265], [2.988, 1.857, 19.831], [9.329, 3.596, 21.501], [5.504, 10.144, 15.545], [1.607, 5.312, 18.143], [7.92, 5.347, 21.984], [4.21, 10.49, 19.28], [9.332, 10.595, 21.5], [1.233, 5.347, 23.506], [8.289, 3.625, 17.745], [9.534, 10.656, 19.367], [1.233, 1.846, 23.511], [6.489, 8.848, 23.51], [6.806, 10.596, 21.692], [5.332, 3.597, 23.082], [6.436, 8.272, 14.017], [2.888, 3.508, 17.975], [6.808, 7.098, 21.698], [5.34, 10.595, 23.082], [1.556, 10.597, 21.696], [4.083, 10.594, 21.501], [2.884, 6.424, 14.882], [9.333, 7.098, 21.498], [9.249, 7.192, 15.121], [2.675, 8.848, 21.984], [2.669, 1.847, 21.985], [0.914, 5.321, 16.23], [2.957, 5.356, 19.848], [1.559, 7.099, 21.69], [9.001, 1.688, 15.303], [10.583, 3.596, 23.084], [0.314, 1.772, 19.558], [7.924, 8.847, 21.985], [1.239, 8.845, 23.507], [2.916, 8.756, 19.552], [9.666, 4.209, 12.505], [3.863, 0.651, 15.012], [4.193, 6.776, 15.972], [0.449, 3.519, 17.951], [6.734, 0.64, 14.138], [9.991, 4.802, 14.126], [4.43, 8.478, 15.684], [5.508, 1.787, 19.3], [9.334, 9.587, 13.673], [7.017, 1.946, 18.239], [1.445, 2.07, 16.061], [0.196, 9.009, 19.558], [5.738, 7.157, 17.903], [0.278, 0.234, 15.169], [8.157, 8.47, 14.752], [1.711, 1.953, 18.215], [0.885, 7.026, 12.892], [2.972, 2.157, 14.8], [5.733, 5.511, 15.959], [1.255, 1.291, 13.52], [7.428, 9.164, 16.235], [6.892, 3.368, 15.024], [10.013, 3.613, 15.951]]}, "notes_on_the_results": {"known_limit": "Where our DFT code holds a lanthanide's 4f shell in the core, it uses pslibrary's PAW files with an added f projector. That projector was set by agreement with VASP, so a repeat in VASP isn't wholly independent. "}, "run_times": ["melt and quench of 2 cells with the learned potential PET-MAD, 64 runs (167 atoms): 2,082 to 5,155 s each on 4 vCPUs (AMD EPYC, Intel Xeon).", "r²SCAN relaxation in our DFT code, 128 runs (167 atoms): 120 to 1,335 s each on 16 vCPUs (AMD EPYC, Intel Xeon).", "HSE06 single point in our DFT code, 4 runs (167 atoms): 457 to 1,070 s each on 16 vCPUs (AMD EPYC, Intel Xeon)."]}